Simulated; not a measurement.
{"material": "amorphous Zn₃₆In₂₄Sn₂₂Mg₁₈ oxide", "nominal_atomic_percent": {"In": 10.26, "Mg": 7.69, "O": 57.26, "Sn": 9.4, "Zn": 15.38}, "how_its_cells_were_made": "The learned potential PET-MAD-S 1.6 cooled 6 melts of about 98 atoms (starting temperature 3200 to 3900 K) at 70 to 230 K/ps, with its pressure corrected to DFT's, to 45% of their starting temperature, and then to 300 K in a few ps. VASP, in r²SCAN+rVV10 without spin, then relaxed each glass's atoms and volume at 0 K. Springs kept the hot anions from pairing. So fast a quench leaves more disorder than a real glass has, and the composition may really crystallise or unmix.", "cell": "Number 3 of 6. One cell's values scatter about the glass's.", "atoms_in_the_cell": {"In": 10, "Mg": 8, "O": 58, "Sn": 10, "Zn": 15}, "structure": {"method": "A learned potential's quench, last relaxed in r²SCAN+rVV10 by our DFT code.", "cubic_cell_side_angstrom": 10.729, "positions_angstrom": {"In": [[8.58, 9.32, 7.17], [4.64, 6.19, 2.77], [0.8, 5.91, 1.76], [3.5, 7.76, 10.51], [6.13, 0.86, 7.02], [3.98, 8.47, 7.52], [1.01, 0.76, 2.84], [0.64, 2.56, 10.36], [7.01, 2.0, 9.91], [0.06, 4.71, 7.89]], "Mg": [[5.96, 6.21, 5.74], [7.66, 3.94, 6.34], [8.64, 0.81, 4.62], [9.19, 10.37, 9.95], [9.0, 4.63, 10.53], [10.34, 3.58, 4.93], [3.14, 5.55, 7.87], [6.9, 7.04, 8.31]], "O": [[4.91, 9.8, 6.22], [4.99, 7.3, 1.05], [8.84, 7.31, 4.01], [2.17, 10.65, 4.39], [7.72, 6.13, 9.97], [9.61, 3.3, 8.97], [10.41, 1.46, 1.25], [0.09, 9.03, 9.42], [7.27, 9.55, 3.0], [9.97, 10.52, 3.57], [6.42, 5.22, 2.05], [0.63, 2.9, 6.8], [5.93, 7.19, 4.09], [0.79, 2.71, 3.55], [2.04, 9.15, 7.01], [7.82, 3.25, 0.69], [8.8, 4.1, 3.33], [2.03, 10.18, 1.68], [10.52, 10.65, 6.8], [9.44, 6.39, 1.34], [0.07, 0.93, 9.25], [3.09, 7.43, 3.37], [1.96, 4.0, 9.18], [8.06, 8.71, 9.25], [2.64, 7.17, 8.74], [5.59, 0.32, 8.96], [5.3, 2.23, 2.27], [1.64, 7.42, 0.75], [2.77, 1.09, 8.3], [4.9, 2.56, 10.06], [8.33, 0.51, 8.32], [7.48, 10.48, 5.72], [7.67, 1.47, 3.07], [4.83, 10.11, 3.59], [3.99, 6.73, 6.28], [7.0, 7.97, 6.48], [4.94, 1.75, 5.6], [6.85, 2.7, 7.89], [0.78, 5.45, 3.91], [0.9, 7.9, 4.77], [9.48, 4.98, 6.13], [4.58, 5.21, 9.72], [2.82, 9.74, 9.78], [3.56, 4.85, 4.26], [9.93, 7.78, 7.0], [2.92, 4.79, 1.61], [6.44, 4.18, 4.71], [6.62, 5.37, 7.32], [3.89, 3.93, 7.11], [2.56, 2.03, 0.38], [5.31, 8.06, 9.09], [1.37, 5.87, 6.67], [0.05, 4.2, 0.78], [9.58, 9.14, 0.94], [8.91, 2.34, 5.81], [4.92, 10.34, 0.7], [10.38, 6.18, 9.34], [7.53, 0.29, 0.39]], "Sn": [[3.88, 0.74, 10.07], [6.02, 0.32, 2.23], [1.36, 10.35, 8.41], [9.26, 7.49, 10.38], [9.77, 1.73, 7.54], [6.26, 9.02, 4.78], [10.15, 6.69, 5.34], [6.91, 3.36, 2.77], [2.42, 6.49, 4.98], [3.45, 3.84, 10.66]], "Zn": [[2.26, 3.85, 3.25], [0.88, 9.7, 5.45], [6.26, 9.52, 10.03], [3.82, 0.37, 5.11], [3.09, 9.29, 2.99], [0.81, 7.51, 8.19], [0.88, 9.17, 0.6], [6.06, 5.96, 0.16], [9.9, 3.14, 2.14], [8.12, 5.98, 2.81], [2.46, 2.75, 7.46], [8.89, 0.45, 1.83], [9.14, 8.82, 2.88], [5.5, 4.09, 8.26], [4.68, 3.6, 5.34]]}}, "density": {"method": "The volume that VASP's r²SCAN+rVV10 gave after the learned potential's quench.", "known_error": "It was 4% from the measured density (root mean square) in 45 oxide glasses and dense films.", "g_per_cm3": 5.97}, "thermal_conductivity": {"method": "Calculated by the harmonic theory of Allen and Feldman, in r²SCAN+rVV10 without spin, by our plane-wave PAW DFT code. That relaxed the cell's atoms again at its volume, to 0.003 eV/Å, and found its force constants by perturbation theory, at 500 eV and Γ. They were interpolated to 4×4×4 wavevectors, with the long-ranged forces of the Born charges. A mode's diffusivity sums its couplings to the others by the heat flux, and we gave that sum's delta function a Gaussian's standard deviation of 1 meV, which is four spacings of the lower half of the modes. The modes have Bose–Einstein statistics, and the structure is frozen at every temperature. Anharmonicity, the long free paths of sound waves, any electrons' heat and a film's interfaces are left out.", "known_error": "It usually reads low, and it failed its check on films. For about 55 bulk oxide glasses at room temperature, it gave a median 0.8 of the measured value, and 0.65 to 1.1 for eight in ten. About a quarter of those were measured as diffusivities, which we multiplied by our own heat capacities. For 19 oxide and nitride films the median was 0.8 too, but that range was 0.5 to 1.6, and it predicted the changes between one laboratory's films no better than assuming none. In–Zn and In–Ga–Zn oxides read 0.45 to 0.75, and no oxide of Hf or Zr could be checked. Other temperatures are nearly unchecked, and the cold values can be much lower still, as Si₃N₄'s was at 100 K.", "at_300_k_w_per_m_k": 0.823, "along_x_y_and_z_at_300_k_w_per_m_k": [0.777, 0.891, 0.801], "by_temperature_w_per_m_k": {"100 K": 0.446, "150 K": 0.596, "200 K": 0.701, "250 K": 0.773, "300 K": 0.823, "400 K": 0.883, "500 K": 0.916, "600 K": 0.935}}, "dielectric_response": {"method": "Perturbation theory in r²SCAN+rVV10 by our DFT code, on a shifted 2×2×2 mesh, with the ions' part from the harmonic modes at Γ. One soft mode can dominate that part in a cell.", "known_error": "These weren't themselves checked against measurements. In 356 oxide cells both constants were a median 2% above those of a method in VASP, whose static constant erred by about 25% against measured oxides. That one was 1.6 to 1.8 times too high for five of nine films with much La or Zr, and only 0.4 to 0.6 of the four highest measured constants, those of Nb₂O₅, SrTa₂O₆, LaLuO₃ and a bismuth borate.", "electronic_dielectric_constant": 4.14, "static_dielectric_constant": 14.7, "mean_born_charges_e": {"In": 3.22, "Mg": 2.12, "O": -2.07, "Sn": 3.92, "Zn": 2.11}}, "notes_on_the_results": {"remarks": ["1 of the 6 melts showed Bragg peaks at first, and ended amorphous only when cooled again, faster."]}, "run_times": ["r²SCAN+rVV10 relaxation, perturbation theory with a field and Allen–Feldman sums in our DFT code (101 atoms): 618 s on 16 vCPUs (AMD EPYC)."]}